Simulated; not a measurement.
{"material": "amorphous Ba₀.₉Ta₀.₁O₁.₁₅ on monolayer MoTe₂", "family": "amorphous insulators on monolayer channels", "design": {"channel": "MoTe2", "host": "Ba", "guest": "Ta", "share": 0.1, "nitrogen": 0}, "what": "one periodic stack of amorphous Ba₀.₉Ta₀.₁O₁.₁₅ and monolayer MoTe₂, with two interfaces", "formula": "Ba51Mo12Ta6H8O70Te24", "method": "A stack is periodic, with one perfect trigonal prismatic sheet of 12 formula units between the two faces of a film of the insulator. The film was melted and quenched alone by the learned potential PET-MAD, with every mass set to 25 u, and four hydrogens on each face, which extra anions balance (two H₂O in an oxide). Restraints kept it within 21 Å, the anions apart, and each hydrogen on an anion near its face. That potential, with D3's dispersion, laid the sheet on the film and set the stack's height. Then r²SCAN+rVV10 relaxed its atoms for up to about eight steps at Γ, and r²SCAN at one other k-point lined up the sheet and the film's middle by the potentials at their atoms. The insulator's edges are medians over 6 cells of the glass alone, which PET-MAD quenched and r²SCAN relaxed. They are from PBE0 with 1/ε∞ of exact exchange, in one snapshot of PET-MAD's zero-point and 300 K vibrations. The sheet is cut from the 2H crystal, as r²SCAN+rVV10 relaxes that. Its edges are the free sheet's in HSE06, each moved as spin–orbit coupling moves r²SCAN's. The code is our DFT code, but for the crystal, the spin–orbit shifts and the glass's ε∞, which are VASP's.", "check_against_measurements": {"summary": "This method failed its check, against 20 barriers for holes by photoemission on MoS₂ and WS₂ of one or more layers. A change of insulator was 1.31 eV off (root mean square), where 0.5 was allowed and predicting no change gives 1.28. The values were 1.0 eV off, and the worst, one each of TiO₂ and ZnO, 2.5 eV. Three changes of channel on silica were 0.95 eV off, against 0.57. Six conduction edges by internal photoemission were from 0.4 eV too low to 1.4 eV too high. These figures are from before hydrogen was tethered to the anions in the melt. The channel's gap, which the barrier for electrons subtracts, is unchecked, as are the density, the permittivity and the bonds.", "properties": {}}, "caveats": ["The barriers rest on the dipoles of the film's faces, which the potential and the assumed amount of hydrogen set, and the standard errors leave that out. The potential feels no long-range field, and nothing keeps a film unpolarised. So a stack's barriers are for the film's middle, between faces whose own can differ by 2 eV. An insulator that is grown on a sheet may meet it quite differently, and its screening of the sheet's gap isn't included.", "A stack has a gap if r²SCAN gives it over 0.3 eV at its one k-point. The others are averaged in, and the mean is unsound if they are the majority.", "By our own rule, a cell is partly crystallised if its cations' strongest Bragg peak is over half a perfect crystal's. Glassy ones have 0.15 to 0.4 of it, and some lie between.", "The hybrid's gaps of these glasses can miss those of real films by about 2 eV either way. Silica's is 9.9 eV against a measured 8.9 (Afanas'ev and Stesmans, 2000).", "The quick quench leaves defects in some films, such as molecules of water, or silicon with under four anions."], "this_stack": {"electron_barrier_ev": null, "hole_barrier_ev": null, "r2scan_gap_at_one_k_point_ev": 0.045}, "mean_of_all_stacks": {"electron_barrier_ev": null, "hole_barrier_ev": null, "percent_with_a_gap": 18.75}, "partly_crystallised": false, "strongest_bragg_peak_of_the_cations": 0.277, "closest_pair_across_without_hydrogen": {"atoms": "Te–O", "angstrom": 3.45}, "hydrogens_on_no_anion": 0, "oxygens_with_two_or_more_hydrogens": 0, "quench_ps": 14.7, "structure_from_learned_potential": {"lattice_angstrom": [[12.271, 0.0, 0.0], [-6.135, 10.627, 0.0], [0.0, 0.0, 29.326]], "sites_fractional": [["Mo", 0.1682, 0.6394, 0.0654], ["Te", 0.8364, 0.3054, 0.0053], ["Te", 0.8378, 0.3067, 0.1263], ["Mo", 0.3377, 0.9731, 0.0665], ["Te", 0.0019, 0.6388, 0.0037], ["Te", 0.0023, 0.6393, 0.1268], ["Mo", 0.1694, 0.141, 0.0644], ["Te", 0.836, 0.8061, 0.0032], ["Te", 0.8348, 0.8065, 0.1265], ["Mo", 0.3351, 0.4724, 0.0643], ["Te", 0.0021, 0.1392, 0.0032], ["Te", 0.0036, 0.1399, 0.1249], ["Mo", 0.5025, 0.8066, 0.0656], ["Te", 0.1691, 0.4737, 0.0032], ["Te", 0.1699, 0.473, 0.1259], ["Mo", 0.5015, 0.3041, 0.0647], ["Te", 0.1673, 0.9688, 0.0069], ["Te", 0.1679, 0.973, 0.1262], ["Mo", 0.6699, 0.6411, 0.0648], ["Te", 0.3362, 0.3059, 0.0026], ["Te", 0.336, 0.3057, 0.1247], ["Mo", 0.8358, 0.9722, 0.0649], ["Te", 0.5025, 0.6403, 0.004], ["Te", 0.502, 0.6387, 0.1258], ["Mo", 0.6676, 0.1393, 0.0661], ["Te", 0.3352, 0.8061, 0.0048], ["Te", 0.3354, 0.8053, 0.1269], ["Mo", 0.8376, 0.474, 0.0653], ["Te", 0.5009, 0.1367, 0.0044], ["Te", 0.5023, 0.1402, 0.1277], ["Mo", 0.9986, 0.8028, 0.0658], ["Te", 0.6694, 0.4727, 0.0042], ["Te", 0.6684, 0.4715, 0.1249], ["Mo", 0.0048, 0.307, 0.0647], ["Te", 0.6693, 0.9743, 0.0047], ["Te", 0.6695, 0.9727, 0.1266], ["O", 0.9786, 0.6903, 0.3881], ["Ba", 0.6114, 0.0321, 0.6231], ["O", 0.9489, 0.243, 0.6318], ["Ba", 0.984, 0.5028, 0.2488], ["O", 0.5149, 0.3438, 0.3533], ["O", 0.2298, 0.8837, 0.539], ["Ba", 0.856, 0.1365, 0.7116], ["O", 0.3351, 0.4623, 0.5253], ["Ba", 0.0002, 0.9936, 0.8], ["Ba", 0.7132, 0.1289, 0.2577], ["O", 0.7004, 0.5103, 0.5251], ["Ta", 0.7619, 0.0978, 0.8325], ["Ba", 0.6738, 0.2929, 0.9], ["O", 0.6681, 0.0759, 0.7798], ["Ba", 0.9879, 0.2111, 0.3236], ["Ta", 0.6177, 0.9719, 0.4751], ["Ba", 0.5183, 0.832, 0.8898], ["Ba", 0.4818, 0.6843, 0.6448], ["O", 0.1738, 0.223, 0.8771], ["Ba", 0.6751, 0.2799, 0.5159], ["O", 0.677, 0.9094, 0.6834], ["O", 0.6886, 0.2157, 0.6908], ["O", 0.1456, 0.4358, 0.2848], ["Ba", 0.0855, 0.3542, 0.8315], ["Ba", 0.4304, 0.493, 0.3235], ["O", 0.6932, 0.3844, 0.2483], ["Ba", 0.5432, 0.4474, 0.59], ["O", 0.4448, 0.1931, 0.8775], ["O", 0.8479, 0.7637, 0.7768], ["O", 0.1478, 0.0124, 0.6166], ["O", 0.8417, 0.2739, 0.8504], ["O", 0.7499, 0.9388, 0.8476], ["Ba", 0.4264, 0.4284, 0.7175], ["O", 0.9413, 0.1523, 0.2352], ["O", 0.4334, 0.0576, 0.6673], ["Ba", 0.1625, 0.5552, 0.7044], ["O", 0.9173, 0.6508, 0.276], ["O", 0.1922, 0.6409, 0.4611], ["Ba", 0.165, 0.8081, 0.6371], ["Ba", 0.7026, 0.7489, 0.519], ["O", 0.3921, 0.2635, 0.523], ["Ba", 0.4097, 0.8934, 0.342], ["O", 0.1081, 0.2381, 0.5237], ["Ba", 0.9556, 0.1114, 0.4394], ["O", 0.6415, 0.427, 0.6908], ["O", 0.4549, 0.7956, 0.8076], ["Ba", 0.6742, 0.8234, 0.7653], ["O", 0.7458, 0.3827, 0.4271], ["O", 0.7271, 0.9162, 0.4505], ["O", 0.306, 0.8594, 0.8795], ["O", 0.5197, 0.8015, 0.5008], ["Ba", 0.7404, 0.3437, 0.7739], ["O", 0.3701, 0.5749, 0.8724], ["O", 0.8669, 0.9472, 0.5578], ["O", 0.0036, 0.7963, 0.8769], ["O", 0.6488, 0.6833, 0.6015], ["O", 0.2192, 0.1983, 0.301], ["Ba", 0.0817, 0.99, 0.5333], ["Ba", 0.8544, 0.8632, 0.6359], ["Ba", 0.7219, 0.614, 0.2377], ["O", 0.0346, 0.0652, 0.7156], ["Ta", 0.2761, 0.2995, 0.4946], ["O", 0.4052, 0.6651, 0.365], ["Ba", 0.7617, 0.503, 0.3424], ["Ba", 0.8785, 0.1567, 0.5521], ["Ba", 0.9669, 0.4393, 0.4537], ["O", 0.7341, 0.6719, 0.419], ["O", 0.1117, 0.5907, 0.6133], ["Ta", 0.5452, 0.2417, 0.6797], ["O", 0.9201, 0.6915, 0.6305], ["Ba", 0.2208, 0.033, 0.8918], ["Ba", 0.4568, 0.2325, 0.2746], ["O", 0.4861, 0.2136, 0.7441], ["O", 0.211, 0.9912, 0.8059], ["O", 0.8968, 0.39, 0.5418], ["O", 0.414, 0.6505, 0.7331], ["O", 0.7521, 0.044, 0.3331], ["O", 0.2891, 0.4522, 0.6538], ["O", 0.9648, 0.7953, 0.4791], ["O", 0.2035, 0.736, 0.2895], ["O", 0.1827, 0.136, 0.4611], ["Ba", 0.2433, 0.0397, 0.7196], ["O", 0.395, 0.2565, 0.6594], ["O", 0.5074, 0.9707, 0.4308], ["Ba", 0.2861, 0.17, 0.3806], ["Ba", 0.0747, 0.8552, 0.3117], ["Ba", 0.1293, 0.7466, 0.8078], ["O", 0.8373, 0.3367, 0.305], ["O", 0.935, 0.4786, 0.7259], ["Ba", 0.1918, 0.3039, 0.2344], ["O", 0.5238, 0.0851, 0.2989], ["Ba", 0.165, 0.5557, 0.3538], ["Ba", 0.8585, 0.4011, 0.6371], ["O", 0.2131, 0.8027, 0.7247], ["Ba", 0.4472, 0.0509, 0.8191], ["Ba", 0.369, 0.0927, 0.5845], ["O", 0.2051, 0.5827, 0.8007], ["O", 0.9191, 0.1489, 0.7974], ["Ba", 0.4518, 0.8956, 0.7208], ["Ba", 0.6857, 0.189, 0.377], ["Ta", 0.9073, 0.7698, 0.4193], ["Ba", 0.3238, 0.7532, 0.5489], ["O", 0.6848, 0.4477, 0.8421], ["Ba", 0.2302, 0.8593, 0.45], ["O", 0.6044, 0.2655, 0.6113], ["O", 0.7638, 0.1458, 0.4665], ["Ba", 0.9324, 0.6229, 0.5495], ["Ba", 0.7587, 0.6704, 0.8521], ["Ba", 0.6768, 0.8239, 0.3627], ["O", 0.3442, 0.3805, 0.438], ["O", 0.947, 0.9149, 0.3866], ["O", 0.0303, 0.3219, 0.3998], ["Ba", 0.375, 0.6098, 0.4504], ["Ta", 0.3763, 0.6129, 0.7969], ["O", 0.6571, 0.6422, 0.3122], ["Ba", 0.8516, 0.6274, 0.7107], ["O", 0.298, 0.4248, 0.7868], ["O", 0.5377, 0.6155, 0.8091], ["O", 0.6245, 0.0665, 0.8744], ["O", 0.4086, 0.8317, 0.6268], ["O", 0.453, 0.4453, 0.2357], ["Ba", 0.5889, 0.4438, 0.4448], ["Ba", 0.4314, 0.3816, 0.8486], ["Ba", 0.1449, 0.1992, 0.648], ["Ba", 0.1535, 0.432, 0.5814], ["O", 0.2516, 0.9469, 0.37], ["O", 0.5991, 0.0358, 0.5345], ["H", 0.4568, 0.4694, 0.2043], ["H", 0.7417, 0.3623, 0.27], ["H", 0.9202, 0.0908, 0.2115], ["H", 0.2468, 0.7376, 0.262], ["H", 0.1514, 0.2274, 0.9083], ["H", 0.998, 0.7664, 0.9077], ["H", 0.2585, 0.808, 0.905], ["H", 0.2997, 0.5588, 0.8913]]}, "structure_after_r2scan": {"lattice_angstrom": [[12.271, 0.0, 0.0], [-6.135, 10.627, 0.0], [0.0, 0.0, 29.326]], "sites_fractional": [["Mo", 0.1849, 0.6187, 0.0638], ["Te", 0.8524, 0.2809, 0.0014], ["Te", 0.8535, 0.2831, 0.1263], ["Mo", 0.3627, 0.9492, 0.0646], ["Te", 0.0191, 0.6144, 0.0011], ["Te", 0.0184, 0.6138, 0.1262], ["Mo", 0.1865, 0.1208, 0.0632], ["Te", 0.8513, 0.7812, 0.001], ["Te", 0.852, 0.7821, 0.1266], ["Mo", 0.3561, 0.4471, 0.0638], ["Te", 0.0185, 0.1142, 0.0015], ["Te", 0.0202, 0.1149, 0.1251], ["Mo", 0.5133, 0.7755, 0.0642], ["Te", 0.1856, 0.4479, 0.0038], ["Te", 0.1849, 0.4482, 0.123], ["Mo", 0.5102, 0.2712, 0.0637], ["Te", 0.1858, 0.9442, 0.0068], ["Te", 0.1856, 0.9472, 0.1227], ["Mo", 0.686, 0.6236, 0.0641], ["Te", 0.3527, 0.2816, 0.0009], ["Te", 0.3514, 0.2797, 0.1259], ["Mo", 0.8579, 0.9468, 0.0637], ["Te", 0.5182, 0.6147, 0.0015], ["Te", 0.5179, 0.6143, 0.1261], ["Mo", 0.6849, 0.1227, 0.0642], ["Te", 0.3523, 0.7806, 0.0023], ["Te", 0.352, 0.7801, 0.1266], ["Mo", 0.8596, 0.4483, 0.0635], ["Te", 0.5184, 0.1132, 0.0008], ["Te", 0.5198, 0.1153, 0.1274], ["Mo", 0.0087, 0.7719, 0.0641], ["Te", 0.6844, 0.4491, 0.0063], ["Te", 0.6849, 0.4468, 0.1222], ["Mo", 0.0144, 0.2774, 0.0637], ["Te", 0.6856, 0.9493, 0.0053], ["Te", 0.6861, 0.9494, 0.1231], ["O", 0.9709, 0.6818, 0.388], ["Ba", 0.6044, 0.0333, 0.6205], ["O", 0.9543, 0.2576, 0.631], ["Ba", 0.9856, 0.4852, 0.2509], ["O", 0.5037, 0.3447, 0.3554], ["O", 0.2078, 0.8777, 0.5408], ["Ba", 0.8592, 0.1544, 0.71], ["O", 0.3307, 0.4683, 0.5249], ["Ba", 0.9966, 0.0017, 0.7957], ["Ba", 0.7011, 0.1254, 0.2588], ["O", 0.6916, 0.5152, 0.5241], ["Ta", 0.7666, 0.1157, 0.8322], ["Ba", 0.6791, 0.3123, 0.8974], ["O", 0.67, 0.0906, 0.78], ["Ba", 0.9861, 0.2098, 0.323], ["Ta", 0.5992, 0.9696, 0.4781], ["Ba", 0.5193, 0.843, 0.8858], ["Ba", 0.4852, 0.6913, 0.6484], ["O", 0.1779, 0.2484, 0.8847], ["Ba", 0.6699, 0.2865, 0.5173], ["O", 0.677, 0.9232, 0.6822], ["O", 0.6809, 0.2143, 0.6865], ["O", 0.1602, 0.4387, 0.2886], ["Ba", 0.0883, 0.3659, 0.8325], ["Ba", 0.4211, 0.4918, 0.3257], ["O", 0.6836, 0.3663, 0.2459], ["Ba", 0.5277, 0.4531, 0.5861], ["O", 0.4431, 0.215, 0.8837], ["O", 0.8301, 0.7741, 0.7719], ["O", 0.1459, 0.0255, 0.6158], ["O", 0.8469, 0.2927, 0.8493], ["O", 0.7547, 0.9571, 0.8473], ["Ba", 0.4292, 0.4326, 0.7214], ["O", 0.9457, 0.2126, 0.2279], ["O", 0.4252, 0.0652, 0.6612], ["Ba", 0.1632, 0.5727, 0.7026], ["O", 0.9094, 0.632, 0.2746], ["O", 0.1912, 0.6365, 0.4538], ["Ba", 0.1624, 0.8229, 0.636], ["Ba", 0.7009, 0.7519, 0.5179], ["O", 0.3847, 0.2714, 0.5183], ["Ba", 0.4059, 0.8907, 0.3452], ["O", 0.1008, 0.248, 0.5226], ["Ba", 0.9348, 0.0957, 0.4408], ["O", 0.6415, 0.4286, 0.6941], ["O", 0.4202, 0.8093, 0.8065], ["Ba", 0.6679, 0.8429, 0.7649], ["O", 0.7389, 0.3795, 0.4275], ["O", 0.6984, 0.9084, 0.4463], ["O", 0.3147, 0.8893, 0.8868], ["O", 0.5226, 0.8086, 0.5101], ["Ba", 0.7341, 0.3506, 0.7687], ["O", 0.3294, 0.5919, 0.876], ["O", 0.8608, 0.9546, 0.5544], ["O", 0.0065, 0.8069, 0.8737], ["O", 0.6473, 0.6904, 0.6022], ["O", 0.2106, 0.194, 0.3008], ["Ba", 0.0755, 0.9952, 0.5317], ["Ba", 0.8541, 0.8787, 0.6353], ["Ba", 0.7169, 0.5974, 0.2364], ["O", 0.037, 0.0796, 0.7134], ["Ta", 0.2653, 0.3074, 0.4921], ["O", 0.4052, 0.6695, 0.3652], ["Ba", 0.7559, 0.4934, 0.3432], ["Ba", 0.8774, 0.1662, 0.5526], ["Ba", 0.9603, 0.437, 0.456], ["O", 0.7243, 0.6641, 0.4169], ["O", 0.1078, 0.6062, 0.6096], ["Ta", 0.5405, 0.2471, 0.6757], ["O", 0.9203, 0.7087, 0.6301], ["Ba", 0.2138, 0.0507, 0.8916], ["Ba", 0.4518, 0.2317, 0.2791], ["O", 0.4817, 0.2061, 0.7408], ["O", 0.2155, 0.0124, 0.8073], ["O", 0.8969, 0.3972, 0.5422], ["O", 0.4344, 0.6608, 0.7384], ["O", 0.7528, 0.0366, 0.3273], ["O", 0.2848, 0.4649, 0.6572], ["O", 0.9548, 0.796, 0.4781], ["O", 0.1984, 0.7189, 0.2935], ["O", 0.1719, 0.1408, 0.4601], ["Ba", 0.2414, 0.0498, 0.7183], ["O", 0.3955, 0.2717, 0.6584], ["O", 0.4855, 0.9581, 0.4338], ["Ba", 0.2741, 0.1622, 0.3817], ["Ba", 0.0683, 0.8351, 0.3124], ["Ba", 0.163, 0.7701, 0.8109], ["O", 0.8362, 0.3322, 0.3067], ["O", 0.9301, 0.4811, 0.7207], ["Ba", 0.1957, 0.3056, 0.2353], ["O", 0.5266, 0.0936, 0.3068], ["Ba", 0.158, 0.5514, 0.3608], ["Ba", 0.8527, 0.4073, 0.636], ["O", 0.2108, 0.8183, 0.7249], ["Ba", 0.4513, 0.0786, 0.8212], ["Ba", 0.3683, 0.1009, 0.5785], ["O", 0.1981, 0.581, 0.7935], ["O", 0.9223, 0.1627, 0.7966], ["Ba", 0.4531, 0.9204, 0.72], ["Ba", 0.7002, 0.1863, 0.3799], ["Ta", 0.8977, 0.7621, 0.4181], ["Ba", 0.3233, 0.7644, 0.5519], ["O", 0.6734, 0.4587, 0.84], ["Ba", 0.2172, 0.8521, 0.4504], ["O", 0.5995, 0.2773, 0.6091], ["O", 0.7488, 0.1378, 0.4737], ["Ba", 0.9319, 0.6325, 0.5502], ["Ba", 0.7615, 0.6878, 0.849], ["Ba", 0.6739, 0.8185, 0.3598], ["O", 0.329, 0.3889, 0.4353], ["O", 0.9368, 0.9059, 0.385], ["O", 0.9855, 0.2956, 0.3999], ["Ba", 0.3891, 0.6274, 0.4515], ["Ta", 0.3739, 0.6281, 0.7998], ["O", 0.6537, 0.6352, 0.3086], ["Ba", 0.8527, 0.6386, 0.7093], ["O", 0.3222, 0.446, 0.7954], ["O", 0.5346, 0.6641, 0.8292], ["O", 0.6305, 0.0855, 0.8747], ["O", 0.4021, 0.8309, 0.6313], ["O", 0.4488, 0.4406, 0.2342], ["Ba", 0.5752, 0.4365, 0.4439], ["Ba", 0.4315, 0.4141, 0.8638], ["Ba", 0.151, 0.2168, 0.6459], ["Ba", 0.146, 0.4439, 0.5798], ["O", 0.2418, 0.9398, 0.3706], ["O", 0.5524, 0.0338, 0.5334], ["H", 0.4542, 0.5057, 0.2142], ["H", 0.7367, 0.355, 0.2687], ["H", 0.9205, 0.139, 0.2093], ["H", 0.2439, 0.6883, 0.2759], ["H", 0.1411, 0.2482, 0.9138], ["H", 0.0009, 0.7704, 0.9034], ["H", 0.2647, 0.841, 0.9125], ["H", 0.2559, 0.5891, 0.889]]}, "definitions": "The barrier for holes is the channel's valence edge less the insulator's, and that for electrons is the insulator's conduction edge less the channel's. By our own rule, the glass's valence edge passes over one filled level for every 20 anions, which in oxides usually puts it 0.2 to 0.7 eV under the highest, and with nitrogen can put it further. Its conduction edge passes over up to as many empty levels that are spread over fewer than ten atoms.", "notes_on_the_results": {"why_null": "Most of this design's stacks have no gap, so charge can cross their interfaces and pin the line-up. The mean barriers are left null, as are those of each stack with no gap."}, "run_times": ["r²SCAN and HSE06 on the channel in our DFT code, 2 runs (3 to 12 atoms): 17 to 235 s each on 16 vCPUs (AMD EPYC, Intel Xeon).", "melt, quench and vibrations of the glass with PET-MAD, 6 runs (90 atoms): 777 to 863 s each on 4 vCPUs (Intel Xeon).", "r²SCAN relaxation of the glass in our DFT code, 6 runs (90 atoms): 375 to 624 s each on 16 vCPUs (AMD EPYC).", "levels of the glass in our DFT code, once with HSE06 and twice with dielectric-dependent PBE0, 6 runs (90 atoms): 369 to 792 s each on 16 vCPUs (AMD EPYC, Intel Xeon).", "melt and quench of the film with PET-MAD, 16 runs (135 atoms): 1,082 to 2,100 s each on 4 vCPUs (AMD EPYC, Intel Xeon).", "relaxation of the sheet on the film with PET-MAD and D3, 16 runs (171 atoms): 198 to 643 s each on 4 vCPUs (AMD EPYC, Intel Xeon).", "r²SCAN+rVV10 relaxation of the stack in our DFT code, 16 runs (171 atoms): 162 to 581 s each on 16 vCPUs (AMD EPYC, Intel Xeon)."]}